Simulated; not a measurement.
{"material": "amorphous As₃₁Ge₂₅Se₄₄", "nominal_atomic_percent": {"As": 31.0, "Ge": 25.0, "Se": 44.0}, "how_its_cells_were_made": "A learned potential (a NEP) cooled 6 melts of about 100 atoms (starting temperature 1200 K) at 0.7 K/ps, under 0.3 GPa, and another, PET-MAD, annealed them. VASP, in r²SCAN+rVV10 without spin, then relaxed each glass's atoms and volume at 0 K. The melts were cooled under a load, which was chosen to bring six trial glasses near their measured densities. So fast a quench leaves more disorder than a real glass has, and the composition may really crystallise or unmix.", "cell": "Number 5 of 6. One cell's values scatter about the glass's.", "atoms_in_the_cell": {"As": 30, "Ge": 24, "Se": 43}, "structure": {"method": "A learned potential's quench, last relaxed in r²SCAN+rVV10 by our DFT code.", "cubic_cell_side_angstrom": 14.193, "positions_angstrom": {"As": [[4.9, 7.42, 8.53], [7.61, 6.05, 2.41], [11.77, 10.08, 6.67], [7.01, 3.88, 6.09], [7.37, 5.34, 11.09], [10.01, 6.83, 5.75], [13.83, 3.36, 7.44], [0.45, 0.67, 5.47], [1.23, 3.07, 5.5], [11.63, 13.18, 4.38], [2.79, 6.31, 9.05], [11.18, 5.76, 2.74], [0.84, 11.79, 7.73], [13.87, 4.93, 10.65], [13.79, 9.66, 8.09], [1.65, 3.04, 8.92], [13.02, 11.25, 4.89], [3.19, 2.5, 6.97], [4.63, 10.26, 6.45], [10.47, 8.01, 3.56], [9.7, 12.81, 5.95], [1.14, 0.64, 8.82], [13.2, 0.92, 7.55], [7.52, 9.3, 10.44], [9.06, 8.74, 12.3], [2.47, 0.08, 6.83], [4.99, 3.79, 4.74], [4.68, 5.02, 8.17], [10.96, 9.88, 11.11], [5.76, 3.76, 10.07]], "Ge": [[4.65, 9.01, 3.69], [2.19, 10.56, 6.1], [12.46, 9.5, 3.23], [8.31, 1.98, 5.15], [0.21, 10.33, 12.18], [8.82, 9.31, 1.5], [10.38, 12.21, 2.51], [11.24, 3.24, 11.6], [11.03, 0.51, 13.94], [5.33, 1.86, 3.3], [6.03, 7.35, 10.7], [14.17, 6.35, 2.33], [8.78, 7.92, 8.84], [8.89, 0.61, 11.08], [2.44, 11.35, 9.56], [3.11, 5.81, 11.44], [4.81, 13.61, 0.06], [6.0, 13.74, 11.08], [0.33, 13.22, 13.29], [4.09, 12.58, 3.64], [5.5, 4.88, 2.58], [8.53, 5.14, 4.53], [2.48, 13.64, 10.59], [3.57, 6.4, 2.48]], "Se": [[5.45, 12.34, 5.57], [7.03, 8.18, 3.37], [9.8, 3.22, 3.78], [8.57, 5.54, 9.03], [9.62, 0.88, 6.82], [4.53, 7.39, 12.54], [10.43, 2.79, 13.78], [4.06, 3.64, 11.73], [13.21, 0.23, 0.66], [7.8, 13.28, 9.62], [10.76, 13.6, 11.87], [7.07, 1.12, 12.55], [11.63, 5.54, 11.37], [13.09, 5.32, 4.18], [8.47, 11.08, 3.21], [8.27, 8.3, 6.54], [3.28, 0.61, 3.33], [11.09, 8.28, 9.29], [7.08, 0.38, 3.88], [5.52, 2.94, 1.18], [1.82, 5.01, 1.72], [13.6, 12.38, 11.25], [8.22, 10.55, 13.58], [11.66, 10.65, 1.26], [4.37, 0.6, 9.7], [3.58, 7.03, 4.77], [3.72, 8.49, 1.46], [1.17, 11.2, 14.18], [5.01, 12.04, 12.36], [4.65, 10.85, 8.85], [9.4, 14.0, 1.27], [0.92, 8.54, 6.38], [2.09, 0.51, 12.69], [0.96, 5.83, 12.5], [13.49, 2.56, 11.19], [12.61, 8.82, 12.51], [1.99, 11.51, 3.91], [1.94, 9.43, 10.85], [5.04, 11.77, 1.61], [9.7, 2.52, 9.94], [0.43, 8.65, 2.59], [12.44, 6.1, 0.73], [10.96, 12.01, 7.84]]}}, "density": {"method": "The volume that VASP's r²SCAN+rVV10 gave after the learned potential's quench.", "known_error": "It was about 4% under the measured density in 32 chalcogenide glasses and films.", "g_per_cm3": 4.29}, "thermal_conductivity": {"method": "Calculated by the harmonic theory of Allen and Feldman, in r²SCAN+rVV10 without spin, by our plane-wave PAW DFT code. That relaxed the cell's atoms again at its volume, to 0.003 eV/Å, and found its force constants by perturbation theory, at 300 eV and Γ. They were interpolated to 4×4×4 wavevectors, with the long-ranged forces of the Born charges. A mode's diffusivity sums its couplings to the others by the heat flux, and we gave that sum's delta function a Gaussian's standard deviation of 0.44 meV, which is four spacings of the lower half of the modes. The modes have Bose–Einstein statistics, and the structure is frozen at every temperature. Anharmonicity, the long free paths of sound waves, any electrons' heat and a film's interfaces are left out.", "known_error": "It usually reads low, and it failed its check on changes. For about 35 chalcogenide glasses and films at room temperature, it gave a median of about 0.75 of the measured value, and 0.6 to 1.15 for eight in ten. Most bulk selenides read about 0.7, as did Ge₂Sb₂Te₅, the best-measured film, while one laboratory's films and two Te-rich glasses mostly read high. It followed the changes among bulk Ge–Ga–Se glasses, but among like tellurides it did worse than assuming none. Other temperatures are unchecked, and many such glasses soften or crystallise below 600 K.", "at_300_k_w_per_m_k": 0.149, "along_x_y_and_z_at_300_k_w_per_m_k": [0.185, 0.142, 0.119], "by_temperature_w_per_m_k": {"100 K": 0.132, "150 K": 0.141, "200 K": 0.145, "250 K": 0.147, "300 K": 0.149, "400 K": 0.15, "500 K": 0.151, "600 K": 0.151}}, "dielectric_response": {"method": "Perturbation theory in r²SCAN+rVV10 by our DFT code, on one shifted k-point, with the ions' part from the harmonic modes at Γ. One soft mode can dominate that part in a cell.", "known_error": "These weren't checked against measurements, and defect levels in a quenched cell's gap can inflate them. In 99 chalcogenide cells the electronic constant was a median 6% above that of a method in VASP, and the static one 9%. In this cell, the program warned that the k-points may be too few for this response.", "electronic_dielectric_constant": 7.89, "static_dielectric_constant": 11.1, "mean_born_charges_e": {"As": 0.24, "Ge": 2.15, "Se": -1.37}}, "run_times": ["r²SCAN+rVV10 relaxation, perturbation theory with a field and Allen–Feldman sums in our DFT code (97 atoms): 941 s on 16 vCPUs (AMD EPYC)."]}